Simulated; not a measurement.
{"formula": "Na3AgBr4", "space_group": "Pm-3m", "property": "orbital make-up of the electronic states", "method": {"name": "r²SCAN+rVV10, with Löwdin's projections of the states", "program": "our DFT code", "known_error": "In our tests on 61 crystals, our DFT code and VASP agreed within 0.05 eV on a centre and 1 point on a share nine times in ten, but another choice of orbitals often changes a share by 10 to 60% of itself, and typically moves a centre by 0.1 eV, or by 0.3 for an early metal's d and 0.7 for a metal's p."}, "notes": ["Our DFT code projects the states on free atoms' orbitals, made orthogonal by Löwdin's method, and our own script averages over energy, so counts and shares are approximate.", "A shell's centre is the mean energy of the middle 80% of its filled states, over all its element's atoms, and its marks are the means around their 10% and 90% points. Its count includes its share of the bonds, so a formally empty shell has one too.", "Energies are from the valence-band top, and states are counted down to −12 eV, or −17 for Br 4p. A shell may have gaps between its marks, so its centre is a mean and needn't be a level. Weight in a distant band can pull a mark far out, and the centre too.", "The shares of the highest filled and the lowest empty state are means over any states that are degenerate with them. Those within 0.3 eV can differ, since a flatter band nearby can outweigh that state.", "These states are calculated without spin–orbit coupling, which would split Br 4p.", "The remaining notes are on the crystal's structure and ground state.", "r²SCAN+rVV10 puts Cu's and Ag's filled d levels too high, so such a compound's gap is typically 1 to 2 eV too narrow, and can close."], "caution": "Some of these results are doubtful; see the notes after them.", "values": {"filled_shells": {"Ag 4d": {"electrons_per_atom": 9.9, "centre_eV": -2.44, "lower_mark_eV": -3.7, "upper_mark_eV": -1.2}, "Br 4p": {"electrons_per_atom": 5.7, "centre_eV": -2.51, "lower_mark_eV": -3.7, "upper_mark_eV": -1.5}}, "shares_within_0.3_eV_of_the_valence_band_top_percent": {"Br 4p": 58, "Ag 4d": 41, "the rest": 1}, "shares_within_0.3_eV_of_the_conduction_band_bottom_percent": {"Br 4p": 4, "the rest": 96}, "shares_of_the_highest_filled_state_percent": {"Br 4p": 60, "Ag 4d": 40}, "shares_of_the_lowest_empty_state_percent": {"the rest": 100}}, "structure": {"cell": {"a": 5.842}, "sites": [["Na", "3c", 0, 0.5, 0.5], ["Ag", "1a", 0, 0, 0], ["Br", "1b", 0.5, 0.5, 0.5], ["Br", "3d", 0.5, 0, 0]], "relaxed_in": "r²SCAN+rVV10", "starting_structure": "a calculated one from the Alexandria database"}, "ground_state": {"method": "r²SCAN+rVV10", "program": "our DFT code", "energy_above_hull_meV_per_atom": 6, "magnetic_order": "none"}, "notes_on_the_results": {"notes": ["The rest of the states lies in shells that aren't named, such as most elements' outer s, or in no orbital, as between the atoms. At the conduction-band bottom it is so large that the named shells are a poor description. Most metals' empty p shells aren't projected on, so their neighbours' counts and shares take in part of that weight."]}, "run_times": {"this_property": ["Our DFT code, r²SCAN+rVV10 single point with density of states (8 atoms, 5×5×5 k-mesh, 10×10×10 k-mesh for the density of states): 7 s on 16 vCPUs (Intel Xeon)."]}}